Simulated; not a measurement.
{"formula": "La2MgTiO6", "space_group": "P2_1/c", "property": "the electronic and static permittivities, Born charges and optical vibrations at Γ", "method": {"name": "a repeat of the dielectric response, starting from the crystal as relaxed in r²SCAN", "program": "VASP 6.6.1", "run_in": "r²SCAN", "the_first_calculation_was_run_in": "r²SCAN", "as_run": ["VASP calculated the response to a field from finite fields, and the vibrations at Γ from displacements in r²SCAN, for the crystal as our DFT code relaxed it."], "by_quantity": ["birefringence: r²SCAN, of the electrons alone, at long wavelengths; in size", "refractive index: r²SCAN, of the electrons alone, at long wavelengths"], "the_first_calculation_in_general": "Perturbation theory gives the electronic permittivity and, except in most magnets, the Born charges. Where it can't take the ground state's functional, another stands in. Harmonic vibrations give the ions' part. Against measurements, r²SCAN's electronic permittivity was typically 5% off (HSE06's 2%), at worst 31% high or 66% low, and the top frequency 3%. Across 120 crystals, r²SCAN's static permittivity was typically 4% off below 20, and 21% above. Our DFT code gives the electrons' response and force constants. A repeat uses VASP. Our own scripts take slopes where runs give only forces or Berry phases, impose symmetry and sum rules, find the modes, and apply Gonze and Lee's formulas.", "caveats": ["VASP's response to a field is on a fixed k-mesh, and unlike our DFT code's has no test of its own error."]}, "notes": ["VASP calculated the response to a field from finite fields, and the vibrations at Γ from displacements in r²SCAN, for the crystal as our DFT code relaxed it.", "VASP's response to a field is on a fixed k-mesh, and unlike our DFT code's has no test of its own error. We set its finite fields up to 2.5 times as strong as those from which VASP warns of tunnelling."], "values": {"electronic_permittivity": 4.78, "static_permittivity": 32.2, "refractive_index": 2.186, "birefringence": 0.032, "lowest_optical_vibration_at_Γ_in_cm⁻¹": 85, "highest_vibration_at_Γ_without_the_longitudinal_shift_in_cm⁻¹": 712, "highest_vibration_at_Γ_with_the_longitudinal_shift_in_cm⁻¹": 712}, "structure": {"cell": {"a": 5.558, "b": 5.588, "c": 9.624, "beta": 125.19}, "sites": [["La", "4e", 0.2562, 0.0323, 0.7495], ["Mg", "2a", 0, 0, 0], ["Ti", "2d", 0.5, 0, 0.5], ["O", "4e", 0.1795, 0.0172, 0.257], ["O", "4e", 0.2632, 0.7084, 0.0403], ["O", "4e", 0.3342, 0.221, 0.042]], "relaxed_in": "r²SCAN", "starting_structure": "a measured one from the Crystallography Open Database"}, "notes_on_the_results": {"notes": ["Electronic permittivity ε∞, with the ions held: 4.75 along b, and from 4.72 to 4.87 in the plane of a and c, with a mean of 4.78. Well below the gap and above the vibrations, the mean gives a refractive index of 2.186, and the birefringence is 0.032.", "Born charges in e, as means over directions: La +4.26, Mg +2.42, Ti +5.02, O1 −2.67 (principal values −3.40, −2.56 and −2.05), O2 −2.65 (principal values −3.30, −2.36 and −2.27), O3 −2.67 (principal values −3.47, −2.37 and −2.15).", "Static permittivity, with the ions free and the cell held: 33.6 along b, and from 30.4 to 32.5 in the plane of a and c, with a mean of 32.2. Of the 27.4 that the ions add to the mean, 6.66 comes from the vibration at 156 cm⁻¹ (kinetic energy 50% O, 35% La and 11% Ti), 5.78 from that at 158 cm⁻¹ (56% O and 31% La) and 5.52 from that at 168 cm⁻¹ (51% O, 32% La and 12% Ti). The lowest vibration that adds 0.1 or more is at 98 cm⁻¹ (89% La), and adds 0.33. The polar vibrations' mean frequency, weighted by what each adds and taken over inverse squares, is 182 cm⁻¹.", "Optical vibrations at Γ, without the longitudinal shift, run from 85 to 712 cm⁻¹, and number 57. The lowest one's kinetic energy is 86% La and 14% O, and the highest one's 100% O. With the field that a long polar wave brings, the polar vibrations reach 680 cm⁻¹ at most, so the highest frequency is still the 712 of one that isn't polar."]}, "run_times": {"this_calculation": ["VASP, r²SCAN finite-field permittivity and Born charges with their ground state (20 atoms, 48 k-points): 1.9 h on 16 vCPUs (AMD EPYC).", "VASP, r²SCAN forces in one displaced cell for Γ phonons, 30 runs (20 atoms, 36 k-points): 4.4 to 48 min each on 16 vCPUs, summing to 6.0 h.", "Together these used 127 vCPU-hours."]}}